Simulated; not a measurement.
{"formula": "Ni3S2", "space_group": "R32", "property": "sound speeds, the Debye temperature, and rough estimates of the thermal conductivity", "method": {"name": "Christoffel's equation for sound, starting from the crystal as relaxed in LDA", "program": "dft", "run_in": "LDA", "by_quantity": ["Debye temperature, longitudinal speed of sound, transverse speed of sound: LDA, from the elastic constants"], "in_general": "The elastic constants, from strained cells in the ground state's own method, give the speeds and the Debye temperature. Cahill's model gives the conductivity of a glass, and Slack's formula a rough one for the crystal, with no scattering calculated and the anharmonicity guessed from Poisson's ratio. In our test on 51 measured crystals, with r²SCAN's elastic constants, Slack's was typically off by a factor of 2.6, either way. The ground state's own program gives the stresses. Our own scripts fit the elastic constants to them, and apply the published formulas."}, "values": {"longitudinal_sound_speed_of_a_polycrystal_in_km/s": 6.31, "shear_sound_speed_of_a_polycrystal_in_km/s": 3.26, "Debye_mean_of_the_sound_speeds_in_km/s": 3.64, "highest_sound_speed_in_any_direction_in_km/s": 6.52, "lowest_sound_speed_in_any_direction_in_km/s": 2.94, "acoustic_impedance_of_a_polycrystal_in_MRayl": 40.4, "Debye_temperature_from_the_elastic_constants_in_K": 468, "least_lattice_thermal_conductivity_at_300_K_by_Cahill's_model_in_W/(m_K)": 1.12, "lattice_thermal_conductivity_at_300_K_by_Slack's_formula_in_W/(m_K)": null}, "structure": {"cell": {"a": 5.581, "c": 6.931}, "sites": [["Ni", "9d", 0.7445, 0, 0], ["S", "6c", 0, 0, 0.2473]], "relaxed_in": "LDA", "starting_structure": "a measured one from the Crystallography Open Database"}, "notes_on_the_results": {"notes": ["Sound, from the elastic constants by the DFT code's LDA: in a polycrystal 6.31 km/s lengthwise and 3.26 in shear, from a bulk modulus of 164 GPa, a shear modulus of 68.2 GPa and a density of 6.40 g/cm³. Its acoustic impedance is 40.4 MRayl.", "The three waves' speeds in km/s are 6.49, 3.34 and 2.94 along a; 6.43, 3.21 and 3.21 along c. Over all directions they range from 2.94 to 6.52.", "Debye temperature: 468 K, from a mean speed of 3.64 km/s, which is over the single crystal's directions and weights the slowest waves most.", "Cahill's model gives 1.12 W/(m K) at 300 K for the conductivity that its lattice would have as a glass, which is roughly the least that it could have.", "In LDA it is a metal, whose electrons carry and scatter heat, so Slack's estimate is left out."]}, "run_times": {"this_calculation": ["LDA relaxation in a fixed cell for the elastic constants, 4 runs (5 atoms, 17×17×17 k-mesh): from 52 s (4 steps) to 91 s (5 steps) on 16 vCPUs, summing to 4.6 min."]}}